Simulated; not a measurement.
{"formula": "SrHf(AsO4)2", "space_group": "C2/m", "property": "electric field gradients and quadrupole couplings", "method": {"name": "r²SCAN", "program": "dft", "known_error": "In our tests on 74 crystals, 83 quadrupole couplings of various elements lay typically 10% from the measured ones, and within 25% four times in five, though small ones can be far off."}, "notes": ["The gradients are for atoms at rest. Vzz is the tensor's principal value of largest size. A coupling is the size of eQVzz/h, for the isotope's tabulated quadrupole moment Q (Stone, IAEA, INDC(NDS)-0833, 2021). A site's number counts its element's sites in the structure's order.", "Spin–orbit coupling is left out, which can move the gradients at and beside Hf. In our tests it moved some heavy elements' by next to nothing, and Bi's in Bi₂Se₃ by over half.", "The remaining notes are on the crystal's structure and ground state.", "The gap in r²SCAN is typically 20 to 30% too narrow, by our tests."], "values": {"sites": {"Sr": {"Vzz_1e21_V_per_m2": -7.15, "asymmetry": 0.72, "isotope": "87Sr", "quadrupole_coupling_size_MHz": 52.8, "highest_NQR_line_MHz": 8.41}, "Hf": {"Vzz_1e21_V_per_m2": -17.8, "asymmetry": 0.34, "isotope": "177Hf", "quadrupole_coupling_size_MHz": 1453, "highest_NQR_line_MHz": 308}, "As": {"Vzz_1e21_V_per_m2": -7.95, "asymmetry": 0.07, "Vzz_axis": "towards a neighbouring O", "isotope": "75As", "quadrupole_coupling_size_MHz": 59.8, "highest_NQR_line_MHz": 29.9}, "O1": {"Vzz_1e21_V_per_m2": 12.6, "asymmetry": 0.15, "isotope": "17O", "quadrupole_coupling_size_MHz": 7.83, "highest_NQR_line_MHz": 2.34}, "O2": {"Vzz_1e21_V_per_m2": 13.6, "asymmetry": 0.12, "isotope": "17O", "quadrupole_coupling_size_MHz": 8.43, "highest_NQR_line_MHz": 2.52}, "O3": {"Vzz_1e21_V_per_m2": 11.8, "asymmetry": 0.15, "isotope": "17O", "quadrupole_coupling_size_MHz": 7.32, "highest_NQR_line_MHz": 2.19}}}, "structure": {"cell": {"a": 8.433, "b": 5.583, "c": 7.578, "beta": 92.24}, "sites": [["Sr", "2a", 0, 0, 0], ["Hf", "2c", 0, 0, 0.5], ["As", "4i", 0.3667, 0, 0.7268], ["O", "4i", 0.2374, 0, 0.5525], ["O", "4i", 0.2939, 0, 0.9258], ["O", "8j", 0.0193, 0.2503, 0.296]], "relaxed_in": "r²SCAN", "starting_structure": "a calculated one, made by putting other elements into a structure from the Materials Project or the Crystallography Open Database and relaxing it with the learned potential PET-OMat"}, "ground_state": {"method": "r²SCAN", "program": "dft", "energy_above_hull_meV_per_atom": 7, "magnetic_order": "none"}, "notes_on_the_results": {"notes": ["By Löwdin's projections, As's p orbital along the axis of Vzz holds 0.66 electrons, and the two across it 0.66 each on average. These counts move charge from anions to cations, so they compare only between sites with like neighbours, and to about 0.03 electron. In our tests an imbalance of under 0.2 electron followed the gradient poorly."]}, "run_times": {"this_property": ["r²SCAN single point with electric field gradients (12 atoms, 240 k-points): 20 s on 4 vCPUs (AMD EPYC).", "r²SCAN single point (12 atoms, 240 k-points): 26 s on 4 vCPUs (AMD EPYC).", "Together these used 3.1 vCPU-minutes."]}}